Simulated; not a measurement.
{"formula": "Li6CoF8", "space_group": "Fm-3m", "property": "relaxed structure and formation energy", "method": {"name": "r²SCAN+U (U = 2.3 eV on Co)", "program": "dft", "known_error": "On oxides and halides with a U in our tests, it missed measured formation enthalpies by 0.03 eV per atom and volumes by 1% on average. Its competing phases and elements may have used any of our builds. Put on one zero, their energies agreed within 0.13 meV per atom in nine of ten, but about one magnetic run in fifty ended in another state."}, "notes": ["A learned potential took the relaxation's first steps, and DFT finished it. No distortion of lower symmetry was looked for, except any that an order of spins or orbitals brings, so the crystal may be unstable against one.", "The hull is built from a list of measured and predicted phases of these elements, in the same method. Most of those were relaxed by a learned potential and then loosely by DFT, which in a few left the potential's cell as it was.", "The energies of the metals with a U, and of O₂, F₂ and Cl₂, each have a shift that is fitted to measured formation enthalpies.", "In our tests on fluorides of Cr and Co, the method favoured the metal's higher valence by about 0.2 eV per metal atom, which bears on the energy above the hull.", "A label such as F1 counts that element's sites, in the structure's order.", "The formation energy is relative to bcc Li, Co's fitted energy and F₂'s fitted energy.", "Our list of phases has no other structure of this formula, so none was compared.", "Its gap is called direct or indirect in the zone of the magnetic cell, which is twice as large as the crystal's primitive cell and folds its bands.", "In our tests on five chlorides and bromides, the gap in r²SCAN with a U was up to 1.5 eV too narrow. We have tested no fluoride, whose gap may be several eV too narrow.", "r²SCAN+U can choose the wrong magnetic order, or give one to a crystal that really has none."], "caution": "Some of these results are doubtful; see the notes after them.", "structure": {"cell": {"a": 8.166}, "sites": [["Li", "24d", 0, 0.25, 0.25], ["Co", "4a", 0, 0, 0], ["F", "8c", 0.25, 0.25, 0.25], ["F", "24e", 0.2445, 0, 0]], "relaxed_in": "r²SCAN+U (U = 2.3 eV on Co)", "before_relaxation": {"source": "a guess, made by putting other elements into a known structure and scaling its cell", "space_group": "Fm-3m", "cell": {"a": 8.564}, "sites": [["Li", "24d", 0, 0.25, 0.25], ["Co", "4a", 0, 0, 0], ["F", "8c", 0.25, 0.25, 0.25], ["F", "24e", 0.2406, 0, 0]]}}, "values": {"formation_energy_eV_per_atom": -2.969, "energy_above_hull_meV_per_atom": 49, "band_gap_eV": 3.86, "gap_is_direct": false, "least_direct_gap_eV": 3.89, "density_g_per_cm3": 3.08, "volume_Å3_per_atom": 9.08, "magnetic_order": "antiferromagnetic", "kind_of_order_is_decided_in_this_method": true, "net_moment_μB_per_formula_unit": 0.0, "dimensions_of_bonding": 3, "is_polar": false, "nearest_neighbours_Å": {"Co–F": 2.0, "Li–F": 2.04}, "neighbours": {"Li": "6 F at 2.04 Å [LiF₆ octahedron]", "Co": "6 F at 2.00 Å [CoF₆ octahedron]", "F1": "6 Li at 2.04 Å", "F2": "1 Co at 2.00 Å and 4 Li at 2.04 Å"}, "shortest_distances_of_other_pairs_Å": {"Li–Li": 2.89, "Li–Co": 2.89}, "lowest_mixture_of_other_formulas": [{"formula": "LiF", "space_group": "Fm-3m", "share_of_atoms": 0.8, "formation_energy_eV_per_atom": -3.182, "structure_is_from": "the Materials Project"}, {"formula": "CoF2", "space_group": "P4_2/mnm", "share_of_atoms": 0.2, "formation_energy_eV_per_atom": -2.363, "structure_is_from": "the Materials Project"}], "energy_above_that_mixture_meV_per_atom": 49}, "notes_on_the_results": {"notes": ["The lowest orders that were compared lie within 1 meV per magnetic atom of each other, so in this method the crystal would order only below about 10 K, if at all, unless other pairs of spins couple more strongly.", "Through its 6 F, Li shares edges with 8 Li and 2 Co, and corners with 6 Li (Li–F–Li 177 to 180°). Through its 6 F, Co shares edges with 12 Li.", "Occupations of the d shells' natural orbitals, out of 1 for each spin, with U = 2.3 eV on Co: Co, majority 1.00 × 5 and minority 1.00 × 2, 0.11 × 2, 0.04.", "The electrons with a U may settle in several states, and this is the lowest that a search found in this cell. The orbitals with a U have less symmetry than the starting structure, and the atoms were free to follow."]}, "run_times": {"relaxation_and_ground_state": ["The learned potential PET-OMat, first guess at the structure, which DFT may not use (15 atoms): 10 s on 4 vCPUs (AMD EPYC).", "r²SCAN+U single point, 4 runs (15 atoms, 4×4×4 k-mesh, spin-polarised): 7 to 22 s each on 4 vCPUs, summing to 58 s.", "r²SCAN+U search for the lowest filling of the orbitals, 3 runs (spin-polarised, light settings): from 13 s (30 atoms, 8 k-points) to 36 s (15 atoms, 16 k-points) on 4 vCPUs (Intel Xeon), summing to 68 s.", "r²SCAN+U single point, 7 runs: from 5 s (15 atoms, 4×4×4 k-mesh, light settings) to 17 s (30 atoms, 24 k-points, spin-polarised, light settings) on 4 vCPUs, summing to 69 s.", "r²SCAN+U single point, 2 runs (30 atoms, 32 k-points, spin-polarised, light settings): 6 to 7 s each on 16 vCPUs (Intel Xeon).", "r²SCAN+U relaxation, 3 runs (15 atoms, 4×4×4 k-mesh, spin-polarised): from 14 s (4 steps) to 31 s (6 steps) on 4 vCPUs (Intel Xeon), summing to 63 s.", "r²SCAN+U relaxation, 3 runs (spin-polarised, 2 steps): from 11 s (15 atoms, 7×7×7 k-mesh) to 24 s (30 atoms, 216 k-points) on 16 vCPUs (Intel Xeon), summing to 46 s.", "r²SCAN+U single point with band energies, 2 runs (30 atoms, 216 k-points, spin-polarised): 27 s (bands at 21 k-points) and 43 s (bands at 97 k-points) on 16 vCPUs (Intel Xeon).", "Together these used 52 vCPU-minutes."]}}